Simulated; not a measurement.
{"formula": "Sc3PdAg2", "space_group": "P4/mmm", "property": "Bader charges", "method": {"name": "r²SCAN, with Bader's analysis of the density", "program": "our DFT code", "known_error": "In our tests on over 100 crystals, our DFT code's and VASP's mean charges of an element differed by 0.01 e in the median, and by about 0.3 e at most, in perchlorates, where our DFT code's match a calculation with all the electrons."}, "notes": ["A Bader charge is not an oxidation state: in a salt it's usually smaller, and in an alloy it also counts how the atoms share the space.", "Our own script averages the atoms' charges, and gives any maximum of the density on a bond between two like atoms of a non-metal or metalloid to those atoms.", "Electrons between the atoms, as in an electride, count as an atom's unless the density has a maximum there."], "values": {"mean_charges_e": {"Sc": 1.57, "Pd": -1.74, "Ag": -1.48}, "mean_basin_volumes_Å3": {"Sc": 11.7, "Pd": 26.2, "Ag": 27.0}}, "structure": {"cell": {"a": 3.368, "c": 10.162}, "sites": [["Sc", "1a", 0, 0, 0], ["Sc", "2g", 0, 0, 0.3432], ["Pd", "1d", 0.5, 0.5, 0.5], ["Ag", "2h", 0.5, 0.5, 0.1714]], "relaxed_in": "r²SCAN", "starting_structure": "a calculated one from the Alexandria database"}, "ground_state": {"method": "r²SCAN", "program": "our DFT code", "energy_above_hull_meV_per_atom": 3, "magnetic_order": "none"}, "run_times": {"this_property": ["Our DFT code, r²SCAN single point with Bader charges (6 atoms, 726 k-points): 12 s on 4 vCPUs (AMD EPYC)."]}}